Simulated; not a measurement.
{"formula": "Ca5Y3S8", "space_group": "R-3m", "property": "optical response and colour of a metal", "method": {"name": "r²SCAN", "program": "dft", "known_error": "In our tests on 21 metals, its reflectance near 633 nm missed the measured one by 4 percentage points in the median, but by 19 to 28 in copper, TiN and AuAl₂, and in an earlier test by 38 in VN."}, "notes": ["The spectrum is that of independent particles, without local fields or spin–orbit coupling. The free electrons' damping isn't calculated, but taken as 0.1 eV. The transitions between bands are smeared by 0.1 eV, and their lifetimes, which would smooth peaks and dips, are left out.", "A reflectance is a flat surface's at normal incidence, and the colour is that of its mirror reflection in daylight. They and ε are means over polarisations. The film is free-standing and has that mean ε, and the sunlight is AM1.5G. The sphere is far smaller than the wavelength, and a value for a range is a mean over photon energy. The dip is the lowest clear local minimum from 390 to 750 nm, and its place is only rough.", "The lowest plasmon is taken as the first energy at which ε₁ rises through zero with an ε₂ under 2, or under 5 if that zero is sharp. The strongest peak of energy loss can lie far higher."], "structure": {"cell": {"a": 7.918, "c": 19.541}, "sites": [["Ca", "3a", 0, 0, 0], ["Ca", "3b", 0, 0, 0.5], ["Ca", "9d", 0.5, 0, 0.5], ["Y", "9e", 0.5, 0, 0], ["S", "6c", 0, 0, 0.2516], ["S", "18h", 0.1652, 0.8348, 0.5848]], "relaxed_in": "r²SCAN", "starting_structure": "a calculated one from the Alexandria database"}, "values": {"unscreened_plasma_energy_of_free_electrons_eV": 4.06, "least_unscreened_plasma_energy_over_polarisations_eV": 3.75, "polarisation_of_plasmon_and_onset": "across c", "lowest_plasmon_eV": 1.95, "interband_onset_eV": null, "width_of_clear_window_above_plasmon_eV": 2.05, "reflectance_percent": {"450 nm": 7, "550 nm": 3, "633 nm": 16, "650 nm": 26}, "permittivity_at_633_nm": {"ε1": 0.16, "ε2": 0.85}, "dip_in_reflectance": {"wavelength_nm": 570, "reflectance_percent": 3}, "interband_ε2": {"0.5 eV": 11, "0.75 eV": 2.4, "1 eV": 2.0, "1.25 eV": 1.7, "1.5 eV": 1.3, "2 eV": 0.6, "3 eV": 0.42, "5 eV": 3.9}, "colour_CIELAB": {"L*": 26, "a*": 28, "b*": -11, "C*": 30}, "sunlight_absorbed_by_an_opaque_piece_percent": 55, "daylight_through_a_10_nm_film_percent": 92, "width_of_hyperbolic_range_eV": 0.0, "absorption_of_a_small_sphere_in_water_um2_per_um3": {"400 to 700 nm": 6.9, "700 to 1350 nm": 39}, "mean_interband_ε2_from_800_to_2500_nm": 2.6}, "ground_state": {"method": "r²SCAN", "program": "dft", "energy_above_hull_meV_per_atom": 18, "magnetic_order": "none"}, "notes_on_the_results": {"notes": ["The free electrons' plasma energy is 4.06 eV (4.2 across c and 3.8 along c). The plasmon is given for light polarised across c, where the crystal conducts best. With the transitions between bands, the lowest plasmon lies at 1.95 eV, where that polarisation's ε₁ rises through zero and ε₂, with the free electrons' part, is 0.56. By axis, the lowest plasmons are: 1.95 eV across c and 1.88 eV along c.", "Up to 8 eV, the mean ε₂ of the transitions between bands has local peaks of 13 at 0.4 eV and 7.7 at 7.0 eV. For light polarised across c, the ε₂ of the transitions between bands is already over 1 at 0.3 eV, the lowest energy that is looked at, so no onset is given. But it falls under 1 higher up. Counting only energies below 5 eV, it stays there longest from 1.15 eV, and that stretch ends at 4.00 eV. It stays under 1 from the plasmon up to 4.00 eV, which is a clear window of 2.05 eV.", "At 633 nm, depending on the polarisation, it reflects 17% across c and 12% along c, a contrast of 5 points.", "Between 0.5 and 5 eV, a small sphere of it in water absorbs with its most prominent peak at 1.53 eV, where its cross-section for each volume is 119 μm² per μm³ and ε is −3.4 + 1.0i for the polarisation that absorbs most. The sphere's plasmon needs ε₁ near −3.5 and a small ε₂.", "From 1.89 eV to 1.95 eV, ε₁ is negative for one polarisation and positive for another. But to count as hyperbolic it has to be larger in size than ε₂ in both, and no such range is 0.05 eV wide. Within that stretch it comes nearest at 1.93 eV, where ε is −0.12 + 0.57i across c and 0.24 + 1.5i along c."]}, "run_times": {"this_property": ["r²SCAN single point with independent-particle optics (16 atoms, 6×6×6 k-mesh, 140 empty bands, k·p interpolation between the k-points): 61 min on 16 vCPUs (AMD EPYC)."]}}